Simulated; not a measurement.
{"formula": "PbIr4S8", "space_group": "C2", "property": "refractive index and optical absorption", "method": {"name": "r²SCAN by independent particles, moved to HSE06's gap, without excitons, local fields, phonons or spin–orbit coupling", "program": "dft", "known_error": "In our tests on 54 crystals with direct gaps over 1.2 eV, it missed the refractive index measured below the gap by 3% on average, while Abbe numbers were about a quarter too high, and absorption near the edge was often only half the measured."}, "notes": ["If p, d or f levels of Pb and Ir form a band edge, spin–orbit coupling mixes them, which can brighten a weak or forbidden transition, though not one that parity forbids, and can shrink the spread between polarisations.", "The onsets share the error of HSE06's gap. In our tests on nine compounds of Pd, Pt or Ir without moments, none an oxide, fluoride or chloride, HSE06 missed the measured gap by 0.3 eV on average, either way.", "Coordinates of k are in the reciprocal axes of the conventional cell.", "The remaining notes are on the crystal's structure and ground state.", "The crystal's structure is within 0.1 Å of space group C2/m.", "Without spin–orbit coupling, the gap in r²SCAN of a compound of Pb, Bi or Po can be far wider than the real one, as it is in PbTe and Bi₂Te₃."], "caution": "Some of these results are doubtful; see the notes after them.", "values": {"refractive_index_at_long_wavelengths": 3.68, "electronic_permittivity": 13.5, "refractive_index_at_589_nm": 4.36, "refractive_index_at_589_nm_by_polarisation": {"at 10° from c": 3.94, "along b": 4.33, "nearly perpendicular to the bc plane": 4.77}, "birefringence_at_long_wavelengths": 0.183, "birefringence_at_589_nm": 0.826, "abbe_number": null, "onset_of_direct_absorption_at_1_per_μm_eV": 1.26, "onset_above_band_gap_eV": 0.73, "onset_of_direct_absorption_at_10_per_μm_eV": 1.82, "direct_absorption_at_589_nm_per_μm": 11, "efficiency_of_an_ideal_solar_cell_0.5_μm_thick_by_direct_absorption_percent": 8.7}, "structure": {"cell": {"a": 15.302, "b": 3.587, "c": 10.597, "beta": 125.75}, "sites": [["Pb", "2a", 0, 0, 0], ["Ir", "4c", 0.1318, 0.5135, 0.4603], ["Ir", "4c", 0.1554, 0.0137, 0.8226], ["S", "4c", 0.0394, 0.5136, 0.7753], ["S", "4c", 0.0961, 0.0135, 0.5658], ["S", "4c", 0.1747, 0.0135, 0.3543], ["S", "4c", 0.2193, 0.0137, 0.0884]], "relaxed_in": "r²SCAN", "starting_structure": "a guess, made by putting other elements into another crystal's structure, and relaxing or resizing it with learned potentials"}, "ground_state": {"method": "r²SCAN", "program": "dft", "energy_above_hull_meV_per_atom": 0, "magnetic_order": "none"}, "notes_on_the_results": {"notes": ["Every transition is moved up by 0.45 eV, which makes the least direct gap 1.19 eV, as in HSE06. The band gap in HSE06 is 0.52 eV, and without phonons nothing is absorbed between the two.", "The transition across r²SCAN's least direct gap, at the zone-boundary point k = (0.5, 0.5, 0), is weak: its Kane energy 2|p|²/m is 0.11 eV, as a mean over polarisations. The first transition at that point whose mean Kane energy is 1 eV or more lies 2.82 eV higher.", "Some polarisation reaches 1 per μm at 1.20 eV, and at 1.56 eV all of them do, a spread of 0.36 eV. The first polarisation lies at 12° from c and the last at 48° from a, 90° apart.", "Up to 8 eV, the mean ε₂, smoothed by 0.1 eV, has a peak of 16 at 3.4 eV.", "Light of 589 nm lies above the direct gap, so the index there is the real part of a complex one, which we haven't tested and which can change fast with the wavelength. The mean index rises by 0.2237 from 656 to 486 nm, for an Abbe number of 15.0, which doesn't count, since the crystal absorbs at or near those wavelengths.", "Sunlight (AM1.5G) offers 66.0 mA/cm² above the band gap of 0.52 eV, of which a film 500 nm thick on a mirror, with no reflection at its front, absorbs 37.8 by direct transitions. With only the radiative loss of a perfect absorber with that gap, a film's efficiency would be 8.7%. With so indirect a gap a real film also absorbs with a phonon's help, as silicon does, and could be far more efficient.", "Spin–orbit coupling, which is left out, narrows the least direct gap by 0.15 eV, and may move the onsets by as much.", "The remaining notes are on the crystal's structure and ground state.", "Spin–orbit coupling takes the ground state's density of states at the Fermi level from 0.00 to 0.11 per eV per atom."]}, "run_times": {"this_property": ["HSE06 single point with band energies (13 atoms, 81 k-points, bands at 8 k-points): 84 s on 16 vCPUs (Intel Xeon).", "HSE06 single point (13 atoms, 81 k-points): 44 s on 16 vCPUs (Intel Xeon).", "r²SCAN single point with independent-particle optics (13 atoms, 160 k-points, 80-point k-mesh for the optics, 132 bands, k·p interpolation between the k-points): 3.1 min on 4 vCPUs (Intel Xeon).", "r²SCAN single point with independent-particle optics (13 atoms, 160 k-points, 1 k-point for the optics, 39 empty bands): 1.9 min on 4 vCPUs (Intel Xeon).", "Together these used 54 vCPU-minutes."]}}